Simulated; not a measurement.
{"step": "AlH3* → AlH2* + H*", "face": "Mo(110)", "about": "Part of a network of reactions for the thermal atomic layer deposition of Mo on itself. The slab was cut from the crystal at rev-vdW-DF2's lattice (a = 3.149 Å), and is 6.7 Å thick, with its lowest 50% of atoms held. In rev-vdW-DF2's tests of this slab with Cl, CO and an adatom, a finer k-mesh than the energies' moved an energy of adsorption by up to 0.03 eV (1.5%), a wider cell (where the site was the same) by 0.02 eV (0.8%), and more held layers by 0.02 eV (0.9%), where the percentages are of those energies' mean size. ", "method": "Plane-wave PAW DFT in our DFT code. rev-vdW-DF2 made the structures and vibrations, from starts that learned potentials proposed, and r²SCAN+rVV10, optB88-vdW and RPBE are single points on those structures. optB88-vdW is close kin to rev-vdW-DF2, so their agreement shows little, and RPBE has no dispersion, so it binds large fragments too weakly. A star marks what is adsorbed. Each fragment is alone in its cell on a clean face, where a film that grows is crowded and rough. Energies are electronic, with no zero-point energy unless they say so. The slab is Mo64, with its lowest 32 atoms held, in a cell of 1.12 nm² by 22.5 Å, with a dipole correction. Its k-mesh is 2×2 shifted for structures and 3×3 for energies, which are extrapolated from a Gaussian smearing of 0.2 eV. Each energy had a search for lower electronic states. rev-vdW-DF2's also tested for a magnet, and the other methods have spin only where it found one. Wavenumbers are with the slab held still, so by the reduced mass the stretch of a bond to one of its atoms is too low, by up to about half where that atom is much the lighter. Reactants and products are each at their lowest found, and apart, from runs that aren't among those timed here. Free molecules and solids were relaxed in rev-vdW-DF2 too, in cells and meshes of their own, and each method has one cutoff for them and the slab. Atoms count as bonded within 1.22 times the sum of their covalent radii plus 0.1 Å, and hollows of different stacking aren't told apart.", "search": "The learned potential PET-MAD began 18 scans and 40 guesses with the bonds half made, and refined the lowest, which it also tried at 24 other places. Another learned potential climbed from 32 copies of the lowest tops. DFT tried 1 of the lowest paths, and a lower one may exist. Moves between sites and conformers are taken to be faster than the step. One calculator jumped between all these structures, which is the likely cause of any warning on its trajectory's energy.", "known_errors": ["Against 15 barriers of small molecules on Ru, Rh, Ir and NiAl, derived from measurements (three are those of functionals that match molecular beams, one of them RPBE), the mean absolute error was 0.41 eV (46% of the mean size) in rev-vdW-DF2, 0.50 (55%) in r²SCAN+rVV10, 0.35 (39%) in optB88-vdW and 0.16 (18%) in RPBE. On average rev-vdW-DF2 put the 7 from the gas 0.56 eV (77%) too low, the 5 splittings on the surface 0.29 eV (31%) too low and the 3 recombinations 0.28 eV (22%) too high. In rev-vdW-DF2, 29 differences between them of over 0.2 eV (0.87 on average) were 58% off, and 86% had the right sign. So rev-vdW-DF2 missed our pass mark (0.2 eV and 25%, with differences under 50% off and 85% right in sign). RPBE met it. Trends between faces are barely tested. No measured case had a halogen, a precursor or a large ligand, or was on Mo or a silicide.", "In all 26 whole reactions that were checked against tabulated enthalpies (of metal halides, carbonyls and RuO₄), all four methods put the way from the gaseous precursor to the film too far uphill, by a mean 1.6 to 1.9 eV a molecule (47% to 57% of the mean size). Their spread doesn't show this error, and how it's shared among the steps is unknown.", "A random 162 steps were searched again on PET-MAD alone, about three times as hard and from another seed. In rev-vdW-DF2 its top was over 0.1 eV lower (about 14% of a typical barrier) in 24, and that much higher in 11. Only 10 of the lower ones were converged saddles that lead to the products, and those were at most 0.5 eV lower.", "As a test of the program alone, VASP made r²SCAN+rVV10 single points on the same structures for 1099 steps of smaller fragments without spin. Its barriers differed from our DFT code's by a mean 0.004 eV (0.6% of their mean size), and by at most 0.03."], "outcome": "The top is a saddle that was converged on DFT's forces, with a negative curvature along its mode. DFT relaxations from its two sides gave the structures before and after it. Those could stop at 0.05 eV/Å, so either may be a shelf and no true minimum.", "top_above_the_reactants_eV": {"optB88-vdW": 0.36, "RPBE": 0.42}, "top_above_the_free_molecule_eV": {"rev-vdW-DF2": -2.9, "r²SCAN+rVV10": -3.24, "optB88-vdW": -2.73, "RPBE": -2.29, "range": "0.95 eV, 34% of their mean size (0.51 eV without RPBE)", "signs": "agree"}, "reaction_energy_eV": {"rev-vdW-DF2": -0.24, "r²SCAN+rVV10": -0.28, "optB88-vdW": -0.21, "RPBE": -0.23, "range": "0.07 eV, 29% of their mean size (0.07 eV without RPBE)", "signs": "agree"}, "rates": {"about": "By transition-state theory, at kT/h over the highest in free energy of the top and the two sides, with no tunnelling, diffusion or count of equivalent paths. Where two fragments meet, a constant is per site, and is to be multiplied by both coverages. The adsorbate's atoms vibrate harmonically on a rigid slab, with imaginary modes and those under 50 cm⁻¹ raised to that, which understates the entropy of what is loosely bound.", "°C": [200, 300, 400], "forward": {"rev-vdW-DF2_zero_point_change_to_the_top_eV": -0.06, "rev-vdW-DF2_prefactor_over_the_top_at_300_°C_per_s": "2.9e+12", "log10_rate_constant_per_s": {"rev-vdW-DF2": [9.9, 10.4, 10.7], "r²SCAN+rVV10": [9.9, 10.4, 10.7], "optB88-vdW": [9.2, 9.8, 10.2], "RPBE": [8.5, 9.2, 9.7], "range": [1.4, 1.2, 1.0], "range_without_RPBE": [0.7, 0.6, 0.5]}}, "backward": {"rev-vdW-DF2_zero_point_change_to_the_top_eV": -0.04, "rev-vdW-DF2_prefactor_over_the_top_at_300_°C_per_s": "1.4e+12", "log10_rate_constant_per_s": {"rev-vdW-DF2": [6.8, 7.8, 8.4], "r²SCAN+rVV10": [6.4, 7.4, 8.1], "optB88-vdW": [6.5, 7.5, 8.2], "RPBE": [5.6, 6.7, 7.5], "range": [1.2, 1.1, 0.9], "range_without_RPBE": [0.4, 0.4, 0.3]}}, "from_the_gas": {"about": "Of an ideal gas that is trapped at every collision, and then either leaves or takes this step, on 15 sites a nm².", "collisions_per_site_and_s_at_10_Pa": [15000.0, 13000.0, 12000.0], "log10_chance_per_collision": {"rev-vdW-DF2": [0.0, 0.0, 0.0], "r²SCAN+rVV10": [0.0, 0.0, 0.0], "optB88-vdW": [0.0, 0.0, 0.0], "RPBE": [0.0, 0.0, 0.0], "range": [0.0, 0.0, 0.0], "range_without_RPBE": [0.0, 0.0, 0.0]}}}, "in_rev-vdW-DF2": {"apart": {"AlH3*": "Al to 3 Mo; H to 1 Mo (×2)", "AlH2*": "Al to 4 Mo; H to 1 Mo", "H*": "H to 3 Mo"}, "along_the_path": {"before": {"eV_against_the_top_on_the_structures_mesh": -0.07, "parting_Al1–H2_Å": 1.72, "bonded": "Al to 3 Mo; H to 1 Mo (×3)"}, "top": {"eV_against_the_top_on_the_structures_mesh": 0.0, "parting_Al1–H2_Å": 1.82, "bonded": "Al to 3 Mo; H to 1 Mo (×3)"}, "after": {"eV_against_the_top_on_the_structures_mesh": -0.27, "parting_Al1–H2_Å": 2.9, "bonded": "Al to 3 Mo; H to 3 Mo; H to 1 Mo (×2)"}}, "at_the_top": {"bonds_to_the_slab_Å": {"Al1–Mo(s)": [2.56, 2.57, 2.62], "H2–Mo(s)": [1.9], "H3–Mo(s)": [1.88], "H4–Mo(s)": [1.97]}, "own_bonds_Å": {"Al1–H2": 1.82, "Al1–H3": 1.81, "Al1–H4": 1.71}, "bader_charge_e": -0.21, "bader_charges_e": {"Al1": 1.65, "H2": -0.61, "H3": -0.59, "H4": -0.65}, "work_function_eV": {"clean": 4.84, "with_it": 4.44}, "d_band_centre_of_the_bonded_atoms_when_clean_eV": -0.21, "largest_move_of_a_slab_atom_Å": 0.14, "wavenumbers_cm-1": "363i 194 216 294 400 436 823 874 940 1265 1281 1363", "structure_Å": "Al1 0.00 0.00 1.95; H2 0.39 -1.77 1.76; H3 -1.36 1.20 1.94; H4 1.50 0.82 1.99; Mo(s) -0.40 -1.65 0.03; Mo(s) -1.41 1.03 0.07; Mo(s) 1.48 0.99 0.03"}}, "notes": ["No barrier was sought between the gas and its adsorbed state."], "run_times": ["a search for a fragment's poses with the learned potential PET-MAD (68 atoms): 128 s on 16 vCPUs (AMD EPYC).", "a search for a step's saddles with the learned potential PET-MAD (68 atoms): 509 s on 16 vCPUs (Intel Xeon).", "rev-vdW-DF2 search for a saddle and its ends in our DFT code, with the learned potential PET-MAD choosing the steps, 2 runs (68 atoms): 269 to 1,090 s each on 16 vCPUs (AMD EPYC, Intel Xeon).", "rev-vdW-DF2 relaxation of a slab in our DFT code (64 atoms): 29 s on 16 vCPUs (AMD EPYC).", "rev-vdW-DF2 single point on a slab in our DFT code, with a search for lower electronic states, 3 runs (64 to 68 atoms): 19 to 821 s each on 16 vCPUs (AMD EPYC, Intel Xeon).", "r²SCAN+rVV10 single point on a slab in our DFT code, with a search for lower electronic states, 2 runs (64 to 68 atoms): 123 to 491 s each on 16 vCPUs (AMD EPYC, Intel Xeon).", "optB88-vdW single point on a slab in our DFT code, with a search for lower electronic states, 2 runs (64 to 68 atoms): 37 to 140 s each on 16 vCPUs (AMD EPYC, Intel Xeon).", "RPBE single point on a slab in our DFT code, with a search for lower electronic states, 2 runs (64 to 68 atoms): 32 to 53 s each on 16 vCPUs (AMD EPYC).", "searches for saddles and their ends with a learned potential, and not DFT (68 atoms): 20 s on one shared H100.", "rev-vdW-DF2 force constants of an adsorbate by finite differences in our DFT code (68 atoms): 393 s on 16 vCPUs (Intel Xeon)."]}